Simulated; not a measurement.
{"formula": "Pb2ScInBr8", "space_group": "P2/m", "property": "refractive index and optical absorption", "method": {"name": "r²SCAN with spin–orbit coupling, by independent particles, with the shift that would give HSE06's gap without the coupling, and without excitons, local fields or phonons", "program": "dft", "known_error": "In our tests it missed 15 measured gaps of compounds of Tl, Pb or Bi by 0.4 eV on average, mostly too low, and eight refractive indices were 4% too high."}, "notes": ["Each transition is smeared by 0.1 eV, which limits how well an onset is placed.", "In our tests on five halides of Tl or Pb, HSE06's gap with the coupling was 0.4 to 1.0 eV narrower than the measured one.", "The remaining notes are on the crystal's structure and ground state.", "Without spin–orbit coupling, the gap in r²SCAN+rVV10 of a compound of Pb, Bi or Po can be far wider than the real one, as it is in PbTe and Bi₂Te₃.", "With spin–orbit coupling a gap in r²SCAN+rVV10 is usually too narrow, so it needn't be nearer the real one than the gap without."], "values": {"refractive_index_at_long_wavelengths": 2.2, "electronic_permittivity": 4.84, "refractive_index_at_589_nm": 2.42, "refractive_index_at_589_nm_by_polarisation": {"at 45° from a": 2.32, "at 44° from c": 2.41, "along b": 2.51}, "birefringence_at_long_wavelengths": 0.099, "birefringence_at_589_nm": 0.186, "abbe_number": null, "onset_of_direct_absorption_at_1_per_μm_eV": 2.31, "onset_above_band_gap_eV": 0.27, "onset_of_direct_absorption_at_10_per_μm_eV": 2.77, "direct_absorption_at_589_nm_per_μm": 0, "efficiency_of_an_ideal_solar_cell_0.5_μm_thick_by_direct_absorption_percent": 14.7}, "structure": {"cell": {"a": 6.596, "b": 8.926, "c": 7.007, "beta": 91.2}, "sites": [["Pb", "2i", 0, 0.2452, 0], ["Sc", "1g", 0.5, 0, 0.5], ["In", "1h", 0.5, 0.5, 0.5], ["Br", "2m", 0.2825, 0, 0.8204], ["Br", "2n", 0.2426, 0.5, 0.8698], ["Br", "4o", 0.2579, 0.2112, 0.3603]], "relaxed_in": "r²SCAN+rVV10", "starting_structure": "a calculated one from the Alexandria database"}, "ground_state": {"method": "r²SCAN+rVV10", "program": "dft", "energy_above_hull_meV_per_atom": 73, "magnetic_order": "none"}, "notes_on_the_results": {"notes": ["Every transition is moved up by 0.62 eV, which without the coupling would make the least direct gap 2.31 eV, as in HSE06. The coupling narrows r²SCAN's least direct gap by 0.13 eV, to 1.55 eV, which the shift makes 2.17 eV. It narrows r²SCAN's band gap by 0.20 eV, and the same change turns the 2.24 eV in HSE06 into 2.04 eV.", "The polarisations' onsets lie close together: their spread, from where one reaches 1 per μm to where all do, is 0.05 eV.", "Up to 9 eV, the mean ε₂, smoothed by 0.1 eV, has peaks of 1.8 at 2.9 eV, 5.5 at 5.1 eV and 5.3 at 6.2 eV.", "The mean index rises by 0.2289 from 656 to 486 nm, for an Abbe number of 6.2, which doesn't count, since the crystal absorbs at or near those wavelengths.", "Sunlight (AM1.5G) offers 13.8 mA/cm² above the band gap of 2.04 eV, of which a film 500 nm thick on a mirror, with no reflection at its front, absorbs 9.3 by direct transitions. With only the radiative loss of a perfect absorber with that gap, a film's efficiency would be 14.7%.", "Without the coupling, by the same functional and shift, absorption would reach 1 per μm at 2.46 eV, which is 0.22 eV above its band gap of 2.24 eV; the spread between polarisations would be 0.26 eV; the index at 589 nm would be 2.32; a film's efficiency would be 12.5%.", "HSE06's own gap with the coupling is 1.87 eV, where this spectrum takes 2.04."]}, "run_times": {"this_property": ["r²SCAN single point, 2 runs (12 atoms): 14 s (24 k-points) and 21 s (96 k-points) on 4 vCPUs (Intel Xeon).", "r²SCAN single point with band energies, 2 runs (12 atoms, 24 k-points): 7 s (bands at 53 k-points) and 12 s (bands at 70 k-points) on 16 vCPUs (Intel Xeon).", "r²SCAN single point with band energies (12 atoms, 24 k-points, bands at 20 k-points): 15 s on 4 vCPUs (Intel Xeon).", "HSE06 single point with band energies (12 atoms, 24 k-points, bands at 6 k-points): 14 s on 16 vCPUs (Intel Xeon).", "r²SCAN+SOC single point with band energies (12 atoms, 24 k-points, with a search for the band edges over many further k-points): 20 s on 16 vCPUs (Intel Xeon).", "r²SCAN+SOC single point with independent-particle optics (12 atoms, 72 k-points, 576-point k-mesh for the optics, 260 bands): 7.6 min on 16 vCPUs (Intel Xeon).", "r²SCAN single point with independent-particle optics (12 atoms, 72 k-points, 576-point k-mesh for the optics, 130 bands): 74 s on 16 vCPUs (Intel Xeon).", "r²SCAN single point with independent-particle optics (12 atoms, 48 k-points, 24-point k-mesh for the optics, 130 bands, k·p interpolation between the k-points): 2.7 min on 4 vCPUs (Intel Xeon).", "Together these used 2.8 vCPU-hours."]}}